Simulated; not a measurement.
{"formula": "Ag3PuCl2F6", "space_group": "P-1", "property": "magnetic ground state among collinear orders", "method": {"name": "r²SCAN", "program": "dft", "known_error": "On compounds of Ce, Yb and the actinides in our tests, it told rightly whether a magnet has a net moment or is an antiferromagnet in 29 of 41, and gave moments to 30 of 43 that have no magnetic order."}, "notes": ["The moments are spins alone, and a site's is that within a sphere whose radius is about 0.4 of its atom's shortest bond.", "A label such as Ag3 counts that element's sites, in the structure's order.", "The values with spin–orbit coupling rest on a further run, with no atom moved and the spins started along c. All the others leave it out. A small change in an actinide's spin doesn't show that the coupling matters little.", "A partly filled 5f shell has several states in r²SCAN, and a calculation can end in one that is up to 0.1 eV per atom above the lowest, with another gap and another ranking of the magnetic orders. An order of the 5f electrons can distort a crystal far more here than it really does: in our tests it strained a cubic one by 3.5%.", "The moments on plutonium are the spins alone, without the orbital moment, which opposes the spin and is usually as large or larger. The real moments on plutonium, and their order, may be quite different, or they may vanish.", "The fillings of the 5f orbitals in these states weren't compared, so some of the difference between them may not be a coupling of the spins.", "Without a U, r²SCAN can turn an insulating oxide or halide with moments into a metal.", "r²SCAN can give a metal moments that are too large, or that the real one lacks, and can choose the wrong order."], "caution": "Some of these results are doubtful; see the notes after them.", "values": {"magnetic_order": "antiferromagnetic", "kind_of_order_is_decided_in_this_method": true, "net_moment_μB_per_formula_unit": 0.0, "site_moments_μB": {"Ag3": [0.22, -0.22], "Ag2": [0.16, -0.16], "Pu": [3.4, -3.4], "Cl": [0.08, -0.08], "F3": [0.04, -0.04]}, "with_spin_orbit": {"sizes_of_spin_moments_μB": {"Ag": {"from": 0.0, "to": 0.2}, "Pu": 3.21}}, "without_it_on_the_same_k_points": {"sizes_of_spin_moments_μB": {"Ag": {"from": 0.0, "to": 0.22}, "Pu": 3.4}}, "list_of_orders": [{"order": "parallel spins on Pu with Ag opposed", "energy_meV_per_magnetic_atom": 0}, {"order": "spins opposed in half of the Pu–Pu pairs at 4.72 Å, half at 7.06 Å and 1/4 at 7.51 Å", "energy_meV_per_magnetic_atom": 7.6}, {"order": "spins opposed in none of the Pu–Pu pairs at 4.72 Å, none at 7.06 Å and all at 7.51 Å", "energy_meV_per_magnetic_atom": 16.3}, {"order": "the ground state's order (spins opposed in all of the Pu–Pu pairs at 4.72 Å, all at 7.06 Å and half at 7.51 Å)", "energy_meV_per_magnetic_atom": 17.0}]}, "structure": {"cell": {"a": 4.74, "b": 7.038, "c": 7.472, "alpha": 62.48, "beta": 88.56, "gamma": 89.6}, "sites": [["Ag", "1a", 0, 0, 0], ["Ag", "1c", 0, 0.5, 0], ["Ag", "1f", 0.5, 0, 0.5], ["Pu", "1g", 0, 0.5, 0.5], ["Cl", "2i", 0.2927, 0.1719, 0.154], ["F", "2i", 0.2233, 0.6353, 0.2153], ["F", "2i", 0.2369, 0.648, 0.6429], ["F", "2i", 0.2521, 0.2129, 0.6145]], "relaxed_in": "r²SCAN", "starting_structure": "a calculated one from the Alexandria database"}, "ground_state": {"method": "r²SCAN", "program": "dft", "energy_above_hull_meV_per_atom": 72}, "notes_on_the_results": {"notes": ["By their coarse meshes of k-points, the list's energies can be several meV off.", "The crystal's relaxation began in space group C2/m with 12 atoms in the primitive cell, and didn't keep that symmetry.", "Spins are opposed in all of the Pu–Pu pairs at 4.74 Å. The spins form alternating (1 −1 0) layers, 3.8 Å apart. The pairs that F bridges at over 140° are Ag–F–Pu at 4.23 Å (140°), all opposed.", "This is the lowest state found from 19 collinear starts. The list's distances and energies, per Pu, are from rougher runs with fewer k-points, on the structure relaxed from parallel spins. With the two compared states relaxed and with the full k-points, this state lies 28 meV per Pu below the state whose large Pu spins are parallel. The list leaves out further states, from +24 up.", "This order ends lower than in the list, after a relaxation that shifts atoms by up to 0.12 Å.", "The ground state's Fermi level lies about 0.3 eV below a gap of about 0.9 eV, with 2 holes between them for every 24 atoms. r²SCAN puts the filled 5f levels of plutonium too high and the empty ones too low, which can close a gap."]}}